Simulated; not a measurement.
{"formula": "Ba0.486Ca0.514F2", "space_group": "Fm-3m", "property": "random alloy", "of": {"alloy": "Ba1-xCaxF2", "x": 0.514}, "method": {"name": "r²SCAN on a special quasirandom cell of 105 atoms, at 0 K and without the entropy of mixing; the gap is HSE06's without spin–orbit coupling, self-consistent on one k-point, plus what a dense mesh adds in the end members, and with degenerate band edges averaged", "program": "The DFT code, and icet 4.0 for the arrangement"}, "notes": ["The distances are means over each shared site's 8 nearest atoms.", "The formation energy is relative to bcc Ba, fcc Ca and F₂ molecules.", "Coordinates of k are in the reciprocal axes of the conventional cell."], "caution": "Some of these results are doubtful; see the notes after them.", "structure": {"cell": {"a": 5.823}, "sites": [[{"Ba": 0.486, "Ca": 0.514}, "4a", 0, 0, 0], ["F", "8c", 0.25, 0.25, 0.25]], "relaxed_in": "r²SCAN", "starting_structure": "one between the relaxed BaF2 and CaF2, both begun in the structure of BaF2, which is a measured one from the Crystallography Open Database"}, "values": {"band_gap_eV": 8.6, "band_gap_with_spin_orbit_eV": 8.59, "gap_type": null, "bowing_at_this_x_eV": null, "end_members_gaps_in_this_structure_eV": {"BaF2": 8.77, "CaF2": 9.45}, "mixing_energy_meV_per_atom": 54.8, "interaction_parameter_eV_per_shared_site": 0.659, "formation_energy_eV_per_atom": -4.16, "density_g_per_cm3": 4.22, "volume_Å3_per_atom": 16.45, "volume_above_vegards_law_percent": 0.9, "mean_nearest_neighbour_distances_Å": {"Ba–F": 2.63, "Ca–F": 2.43}}, "ground_state": {"method": "r²SCAN", "program": "dft", "energy_above_hull_meV_per_atom": 55}, "notes_on_the_results": {"notes": ["The valence top has only 8% of its weight near k = (0.46, 0.46, 0), unlike an end member's, so the gap counts as neither direct nor indirect. It may be narrower in a larger cell.", "The bowing has no value, since a band edge is unlike the end members'. Taken as they stand, the gaps would give 2.53 eV.", "That figure is of the gap from near k = (0.46, 0.46, 0) to Γ, which is 8.77 eV in BaF2 and 9.67 in CaF2.", "The structure is the supercell's average, in BaF2's symmetry, and the atoms lie up to 0.42 Å from its sites. A learned potential took the relaxation's first steps, and DFT finished it."], "on_the_method": {"known_error": "In our tests on 19 halides to which it gave over 6 eV, HSE06 was 2 eV narrower than the measured gap on average."}}, "run_times": {"this_property": ["r²SCAN single point, 2 runs (3 atoms): 4 s (6×6×6 k-mesh, spin-polarised) and 5 s (9×9×9 k-mesh) on 4 vCPUs (Intel Xeon).", "r²SCAN relaxation (3 atoms, 6×6×6 k-mesh, 3 steps): 4 s on 4 vCPUs (Intel Xeon).", "r²SCAN single point with band energies, 2 runs (3 atoms, 6×6×6 k-mesh): 5 s (bands at 46 k-points) and 5 s (bands at 11 k-points) on 4 vCPUs (Intel Xeon).", "The learned potential PET-MAD, first guess at the structure, which DFT may not use (3 atoms): 13 s on 4 vCPUs (AMD EPYC).", "r²SCAN single point, 4 runs (3 atoms): from 5 s (6×6×6 k-mesh, spin-polarised) to 8 s (280 k-points) on 4 vCPUs (AMD EPYC), summing to 24 s.", "r²SCAN relaxation (3 atoms, 6×6×6 k-mesh, 5 steps): 7 s on 4 vCPUs (AMD EPYC).", "r²SCAN relaxation (105 atoms, 2×2×2 k-mesh, 4 steps): 67 s on 16 vCPUs (AMD EPYC).", "r²SCAN single point with band energies, 4 runs (3 atoms): from 4 s (6×6×6 k-mesh, bands at 12 k-points) to 6 s (35 k-points, bands at 3 k-points) on 4 vCPUs (AMD EPYC), summing to 20 s.", "r²SCAN single point with band energies (105 atoms, 1 k-point, bands at 16 k-points): 78 s on 16 vCPUs (AMD EPYC).", "The learned potential PET-MAD, relaxations of the shaken end members, with the choice of their supercell (105 atoms): 47 s on 4 vCPUs (AMD EPYC).", "HSE06 single point with band energies, 4 runs (3 atoms, bands at 3 k-points): from 6 s (5×5×5 k-mesh) to 8 s (35 k-points) on 16 vCPUs (AMD EPYC), summing to 26 s.", "icet and the learned potential PET-MAD, search for a special quasirandom structure, and its relaxation to start DFT from (105 atoms): 94 s on 4 vCPUs (AMD EPYC).", "r²SCAN+SOC single point with band energies, 2 runs (3 atoms, 35 k-points, bands at 3 k-points): 6 to 7 s each on 4 vCPUs (AMD EPYC).", "HSE06 single point with unfolded bands (105 atoms, 1 k-point, bands at 3 k-points): 26 min on 16 vCPUs (AMD EPYC).", "Together these used 8.0 vCPU-hours.", "Its runs, timed or not, include those on its pure end members."]}}